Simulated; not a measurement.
{"formula": "ZrV3O9", "space_group": "Cc", "property": "surface energy and band edges", "of": {"face": "(1 0 0)", "terminations": ["O, with Zr at 0.31 Å beneath it as cut", "O, with V at 0.44 Å, O at 0.63 Å and O at 1.29 Å beneath it as cut"]}, "method": {"name": "r²SCAN+U (U = 1 eV on V) on a slab", "program": "dft"}, "notes": ["The cut breaks 5.3 Zr–O (2.07 Å) and 2.7 V–O (1.70 Å) bonds per nm², for the two new faces together.", "The slab's two sides differ, so its energy and stress are their means, and any pair of numbers is in the order of the terminations.", "With a U, the d or f electrons at a face may have several states, and no other was sought.", "The slab is bare and stoichiometric. A learned potential (PET-OMat) chose its cut.", "The remaining notes are on the crystal's structure and ground state.", "r²SCAN+U can choose the wrong magnetic order, or give one to a crystal that really has none.", "A U can give moments to a compound with one d electron that really has none, as it does the metal SrVO₃, and VO₂, whose ions really pair."], "caution": "Some of these results are doubtful; see the notes after them.", "structure": {"cell": {"a": 14.614, "b": 7.177, "c": 10.494, "beta": 126.59}, "sites": [["Zr", "4a", 0, 0.2435, 0], ["V", "4a", 0.129, 0.4064, 0.8186], ["V", "4a", 0.2542, 0.0427, 0.7554], ["V", "4a", 0.3637, 0.3983, 0.6741], ["O", "4a", 0.0266, 0.3528, 0.8423], ["O", "4a", 0.0914, 0.4563, 0.1613], ["O", "4a", 0.145, 0.0805, 0.1013], ["O", "4a", 0.2009, 0.1934, 0.822], ["O", "4a", 0.2461, 0.4896, 0.5034], ["O", "4a", 0.3241, 0.1718, 0.6957], ["O", "4a", 0.3489, 0.1059, 0.3998], ["O", "4a", 0.4028, 0.4698, 0.3316], ["O", "4a", 0.4698, 0.3779, 0.655]], "relaxed_in": "r²SCAN+U (U = 1 eV on V)", "starting_structure": "a calculated one from the Alexandria database", "slab": {"atoms": 78, "thickness_A": 17.6, "surface_cell": {"a": 7.18, "b": 10.49, "gamma": 90.0}}}, "values": {"mean_surface_energy_J_per_m2": null, "ionisation_energy_eV": null, "electron_affinity_eV": null}, "ground_state": {"method": "r²SCAN+U", "program": "dft", "energy_above_hull_meV_per_atom": 50, "magnetic_order": "ferromagnetic", "kind_of_order_is_decided_in_this_method": false}, "notes_on_the_results": {"notes": ["Those differ slightly, which adds to the error of any difference between the runs, and can by itself fail a check.", "As cut, the slab seems to have an electric field inside, from a polar cut or from charge that passes between its sides, and it wasn't relaxed. Another termination of this face needn't have one. Such a field tilts a slab's levels, and makes its energy depend on its thickness. So its figures are unreliable, and none is given as a value.", "The remaining notes are on the crystal's structure and ground state.", "The magnetic order is undecided, since the lowest states are too close to rank with confidence."], "on_the_method": {"known_error": "None applies, since it gives no value."}}, "run_times": {"this_property": ["The learned potential PET-OMat, first guess at the structure, which DFT may not use (26 atoms): 19 s on 4 vCPUs (AMD EPYC).", "The learned potential PET-OMat, screening and relaxations of candidate slabs, 5 runs: from 90 s (at most 96 atoms, 1 face) to 6.9 min (at most 96 atoms, 12 faces) on 16 vCPUs, summing to 17 min.", "r²SCAN+U single point, 2 runs (130 atoms, spin-polarised, cell with vacuum): 12 min (12 k-points) and 30 min (35 k-points) on 32 vCPUs (AMD EPYC).", "r²SCAN+U single point, 18 runs (spin-polarised): from 29 s (52 atoms, 4 k-points, cell with vacuum) to 19 min (78 atoms, 42 k-points, cell with vacuum) on 16 vCPUs (AMD EPYC), summing to 1.7 h.", "r²SCAN+U relaxation in a fixed cell, 8 runs (spin-polarised): from 2.5 min (26 atoms, 96 k-points, 8 steps) to 8.3 min (52 atoms, 9 k-points, cell with vacuum, 18 steps) on 16 vCPUs (AMD EPYC), summing to 41 min.", "r²SCAN+U single point with band energies, 2 runs (spin-polarised): 23 s (26 atoms, 45 k-points, bands at 1 k-point) and 5.0 min (78 atoms, 16 k-points, bands at 17 k-points, cell with vacuum) on 16 vCPUs (AMD EPYC).", "r²SCAN+U single point with band energies (26 atoms, 18 k-points, bands at 1 k-point, spin-polarised): 32 s on 4 vCPUs (AMD EPYC).", "HSE06 single point with band energies (26 atoms, 18 k-points, bands at 2 k-points, spin-polarised): 75 s on 16 vCPUs (AMD EPYC).", "HSE06 single point (52 atoms, 4 k-points, spin-polarised, cell with vacuum): 77 min on 16 vCPUs (AMD EPYC).", "r²SCAN+U single point (78 atoms, 12 k-points, spin-polarised, cell with vacuum): 34 min on 16 vCPUs (AMD EPYC).", "Together these used 97 vCPU-hours.", "These runs were for 5 cuts of its faces together."]}}